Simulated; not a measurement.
{"series": "Exchange of hydroxide, oxide or water for C₂H₂O₄, to give M(IV) with 2 × oxalate, at a net charge of −1", "what_changes": "the element M", "about": "These values are gathered from the members' own records, and the series may have further members that aren't given here. A pair of members is compared in the methods that have both. The methods disagree on it if two put it in opposite orders, each by more than any stated margin, and it's otherwise too close to tell if one is within that margin. Signs are counted likewise. A percentage is null where the mean size is within the margin. Agreement between methods doesn't show that they're right.", "quantities": [{"quantity": "log₁₀ K of exchange, with 12 outer waters", "methods_and_checks": ["Single points in def2-TZVPD and SMD water, with any CCSD(T) in a local approximation (DLPNO) and near its basis limit, on B3LYP-D4's structures and vibrations of the lowest forms that a learned potential proposed, at 25 °C. Any CCSD(T) has ωB97M-V's outer waters. All methods share their arrangements, which scatter by about 6 kJ/mol a solute, so small differences between members may be chance. We found too few measured constants of this sort to check it. As a rough guide, this is the check of our binding constants. Against 553 binding constants that were measured, or follow from measured constants, ωB97M-V's values with 12 outer waters were 2.5 powers of ten off on average (50% of their mean size), with a mean error of +1.8."], "members": [{"member": "Si", "note": "[Si(C₂O₄)(OH)₃]⁻ + C₂H₂O₄ ⇌ [Si(C₂O₄)₂(OH)(H₂O)]⁻ + H₂O.", "ωB97M-V": 3.5, "PBE0-D3(BJ)": 3.8, "r²SCAN-D4": 2.6, "CCSD(T)": 3.2}, {"member": "Ge", "note": "[Ge(C₂O₄)(OH)₃(H₂O)]⁻ + C₂H₂O₄ ⇌ [Ge(C₂O₄)₂(OH)(H₂O)]⁻ + 2 H₂O.", "ωB97M-V": 5.1, "PBE0-D3(BJ)": 6.3, "r²SCAN-D4": 3.8, "CCSD(T)": 5.7}], "agreement": {"margin": 0.5, "all methods": {"on_each_member's_sign": {"agree": 2, "disagree": 0}, "on_each_pair's_order": {"agree": 1, "disagree": 0}}, "PBE0-D3(BJ) against ωB97M-V": {"on_each_member's_sign": {"agree": 2, "disagree": 0}, "on_each_pair's_order": {"agree": 1, "disagree": 0}, "mean_difference": 0.75, "mean_absolute_difference_as_percent_of_the_mean_size": 17.4, "mean_absolute_difference_in_changes_between_members_as_percent_of_their_mean_size": 56.3}, "r²SCAN-D4 against ωB97M-V": {"on_each_member's_sign": {"agree": 2, "disagree": 0}, "on_each_pair's_order": {"agree": 1, "disagree": 0}, "mean_difference": -1.1, "mean_absolute_difference_as_percent_of_the_mean_size": 25.6, "mean_absolute_difference_in_changes_between_members_as_percent_of_their_mean_size": 25.0}, "CCSD(T) against ωB97M-V": {"on_each_member's_sign": {"agree": 2, "disagree": 0}, "on_each_pair's_order": {"agree": 1, "disagree": 0}, "mean_difference": 0.15, "mean_absolute_difference_as_percent_of_the_mean_size": 10.5, "mean_absolute_difference_in_changes_between_members_as_percent_of_their_mean_size": 56.3}}}, {"quantity": "log₁₀ K of exchange, with no outer waters", "methods_and_checks": ["Single points in def2-TZVPD and SMD water, with any CCSD(T) in a local approximation (DLPNO) and near its basis limit, on B3LYP-D4's structures and vibrations of the lowest forms that a learned potential proposed, at 25 °C. Each species' form was chosen by ωB97M-V, allowing for outer waters, and so needn't be its lowest without them, or in another method. We found too few measured constants of this sort to check it. As a rough guide, this is the check of our binding constants. Against 553 binding constants that were measured, or follow from measured constants, ωB97M-V's values with no outer waters were 9.3 powers of ten off on average (185% of their mean size), with a mean error of +9.3."], "members": [{"member": "Si", "note": "[Si(C₂O₄)(OH)₃]⁻ + C₂H₂O₄ ⇌ [Si(C₂O₄)₂(OH)(H₂O)]⁻ + H₂O.", "ωB97M-V": 3.7, "PBE0-D3(BJ)": 3.2, "r²SCAN-D4": 3.2, "LC-ωPBE-D3(BJ)": 4.2, "CCSD(T)": 3.3}, {"member": "Ge", "note": "[Ge(C₂O₄)(OH)₃(H₂O)]⁻ + C₂H₂O₄ ⇌ [Ge(C₂O₄)₂(OH)(H₂O)]⁻ + 2 H₂O.", "ωB97M-V": 8.8, "PBE0-D3(BJ)": 9.2, "r²SCAN-D4": 8.6, "LC-ωPBE-D3(BJ)": 9.9, "CCSD(T)": 9.4}], "agreement": {"margin": 0.5, "all methods": {"on_each_member's_sign": {"agree": 2, "disagree": 0}, "on_each_pair's_order": {"agree": 1, "disagree": 0}}, "PBE0-D3(BJ) against ωB97M-V": {"on_each_member's_sign": {"agree": 2, "disagree": 0}, "on_each_pair's_order": {"agree": 1, "disagree": 0}, "mean_difference": -0.05, "mean_absolute_difference_as_percent_of_the_mean_size": 7.2, "mean_absolute_difference_in_changes_between_members_as_percent_of_their_mean_size": 17.6}, "r²SCAN-D4 against ωB97M-V": {"on_each_member's_sign": {"agree": 2, "disagree": 0}, "on_each_pair's_order": {"agree": 1, "disagree": 0}, "mean_difference": -0.35, "mean_absolute_difference_as_percent_of_the_mean_size": 5.6, "mean_absolute_difference_in_changes_between_members_as_percent_of_their_mean_size": 5.9}, "LC-ωPBE-D3(BJ) against ωB97M-V": {"on_each_member's_sign": {"agree": 2, "disagree": 0}, "on_each_pair's_order": {"agree": 1, "disagree": 0}, "mean_difference": 0.8, "mean_absolute_difference_as_percent_of_the_mean_size": 12.8, "mean_absolute_difference_in_changes_between_members_as_percent_of_their_mean_size": 11.8}, "CCSD(T) against ωB97M-V": {"on_each_member's_sign": {"agree": 2, "disagree": 0}, "on_each_pair's_order": {"agree": 1, "disagree": 0}, "mean_difference": 0.1, "mean_absolute_difference_as_percent_of_the_mean_size": 8.0, "mean_absolute_difference_in_changes_between_members_as_percent_of_their_mean_size": 19.6}}}, {"quantity": "the product's shortest bond from the centre to that ligand, in Å", "methods_and_checks": ["B3LYP-D4 in C-PCM water, with no outer waters. Each species' form was chosen by ωB97M-V, allowing for outer waters, and so needn't be its lowest without them, or in another method."], "members": [{"member": "Si", "note": "In [Si(C₂O₄)₂(OH)(H₂O)]⁻.", "B3LYP-D4": 1.781}, {"member": "Ge", "note": "In [Ge(C₂O₄)₂(OH)(H₂O)]⁻.", "B3LYP-D4": 1.904}]}]}